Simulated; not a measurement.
{"formula": "Cu3TaS4", "space_group": "P-43m", "property": "point defect", "of": {"defect": "Tb on Cu's site"}, "method": {"name": "HSE06 supercell at one k-point, with the atoms held where r²SCAN left them after a search in PBEsol, and corrected for its size, with the 4f electrons of Tb held in the core, as many as Tb³⁺ has", "program": "VASP 6.6.1, with our DFT code for the band gap and the permittivities, and pydefect 0.10.1 for the correction", "known_error": "This sort of defect wasn't checked systematically, but donors' levels deeper than 0.1 eV were 0.3 eV from measured ones on average, and anion vacancies' 0.5 eV; any level at which the 4f shell of Tb gains or loses an electron is missing, and so is any charge that needs one."}, "notes": ["The 4f electrons of Tb are held in the core, so any band edge, level or trapping that they would bring is left out.", "The remaining notes are on the crystal's structure and ground state.", "r²SCAN puts Cu's and Ag's filled d levels too high, so such a compound's gap is typically 0.6 to 1.1 eV too narrow, and can close."], "caution": "Some of these results are doubtful; see the notes after them.", "values": {"host_band_gap_eV": 2.92, "stable_charges": [2, 1, 0, -1], "transition_levels": [{"charges": "+2/+1", "above_valence_band_eV": 1.09, "below_conduction_band_eV": 1.83}, {"charges": "+1/0", "above_valence_band_eV": 2.08, "below_conduction_band_eV": 0.84}, {"charges": "0/-1", "above_valence_band_eV": 2.65, "below_conduction_band_eV": 0.27}]}, "structure": {"cell": {"a": 5.493}, "sites": [["Cu", "3c", 0, 0.5, 0.5], ["Ta", "1b", 0.5, 0.5, 0.5], ["S", "4e", 0.2576, 0.2576, 0.2576]], "relaxed_in": "r²SCAN", "starting_structure": "a calculated one from the Materials Project"}, "ground_state": {"method": "r²SCAN", "program": "our DFT code", "energy_above_hull_meV_per_atom": 0, "magnetic_order": "none"}, "notes_on_the_results": {"notes": ["Charges from +2 to −2 were calculated, in a supercell of 48 atoms whose images lie 9.5 Å apart. There, at one mean-value k-point, away from Γ, VASP relaxed 17 defect structures with PBEsol, and then, with r²SCAN, the best at each charge that the defect held. A relaxation stops, often at its first step in the second functional, once it is predicted to gain under 4 meV more in the first or 8 meV in the second, and that gain is counted. One that runs out of steps may have up to 50 meV left. The size correction (after Kumagai and Oba) uses a static permittivity of 6.1.", "VASP then ran HSE06 on five of the defect's structures and on the perfect cell, with the atoms held. Those are the states that were stable in r²SCAN or might become so, and the hybrid hasn't tested any other charge. The valence-band top is the perfect cell's highest level, moved by r²SCAN's step from its k-point to the true top, and the gap of 2.9 eV is HSE06's by our DFT code. These values leave out spin–orbit coupling, which narrows the ground state's gap by 0.05 eV.", "As the Fermi level rises through the gap, the defect's charge goes from +2 to +1, then 0, then −1. (+2/+1) lies 1.09 eV above the valence-band top and 1.83 eV below the conduction-band bottom. (+1/0) lies 2.08 eV above the valence-band top and 0.84 eV below the conduction-band bottom. (0/−1) lies 2.65 eV above the valence-band top and 0.27 eV below the conduction-band bottom.", "Counting from the valence-band top, the study from r²SCAN's energies, in the same gap, has (+2/+1) at 1.20 eV; (+1/0) at 2.05 eV; (0/−1) at 2.72 eV.", "At a charge of +2, it has 5 S at 2.57 to 2.89 Å and 2 Cu at 3.06 Å, where Cu had 4 S at 2.36 Å and 2 Ta at 2.75 Å (of which 2 Ta are now 3.15 to 3.95 Å away and 1 S is now 4.27 Å away), and lies 2.2 Å off the site. At a charge of +1, with one unpaired electron and 80% of the atoms' spin on one Tb and one Ta, it has 5 S at 2.61 to 2.86 Å, 1 Ta at 2.99 Å and 2 Cu at 3.07 Å, where Cu had 4 S at 2.36 Å and 2 Ta at 2.75 Å (of which 1 Ta is now 3.87 Å away and 1 S is now 4.13 Å away), and lies 2.0 Å off the site. At a charge of 0, it has 4 S at 2.66 Å and 2 Ta at 2.91 Å, where Cu had 4 S at 2.36 Å and 2 Ta at 2.75 Å. At a charge of −1, with one unpaired electron and 88% of the atoms' spin on two Ta and one Tb, it has 4 S at 2.65 Å and 2 Ta at 2.95 Å, where Cu had 4 S at 2.36 Å and 2 Ta at 2.75 Å.", "At a charge of +2 and +1 it has moved so far that it is really an interstitial beside a vacancy. Only the nearest neighbours are listed, so longer bonds may be left out.", "HSE06 often makes so wide a gap too narrow, by a few tenths of an eV or, in the widest, by over 2 eV, so levels may lie further from one edge or both than is given, and one just inside the true gap may be missed."]}, "run_times": {"this_property": ["Our DFT code, r²SCAN single point (8 atoms, 54 k-points): 5 s on 4 vCPUs (AMD EPYC 9R45).", "Our DFT code, HSE06 single point with band energies (8 atoms, 54 k-points, bands at 4 k-points): 18 s on 16 vCPUs (AMD EPYC).", "Our DFT code, r²SCAN single point with band energies (8 atoms, 108 k-points, bands at 4 k-points): 3 s on 4 vCPUs (AMD EPYC).", "Our DFT code, r²SCAN DFPT Γ-point phonons, permittivity and Born charges with their ground state (8 atoms, 5×5×5 k-mesh, further k-points of its own for the field's response): 19 s on 16 vCPUs (AMD EPYC).", "pydefect, finite-size charge corrections, 20 runs: 2 to 3 s each on 4 vCPUs, summing to 42 s.", "Its runs, timed or not, include those on the perfect crystal, and the semilocal search for the defect's structures."]}}